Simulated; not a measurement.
{"formula": "Ba2PN3", "space_group": "Cmce", "property": "refractive index and optical absorption", "method": {"name": "r²SCAN by independent particles, moved to HSE06's gap, without excitons, local fields, phonons or spin–orbit coupling", "program": "dft", "known_error": "In our tests on 54 crystals with direct gaps over 1.2 eV, it missed the refractive index measured below the gap by 3% on average, while Abbe numbers were about a quarter too high, and absorption near the edge was often only half the measured."}, "notes": ["The onsets share the error of HSE06's gap. In our tests on 150 semiconductors to which it gave 1 to 4 eV, HSE06 missed the measured gap by 0.3 eV on average, and was up to about 1 eV too narrow in ionic ones.", "Coordinates of k are in the reciprocal axes of the conventional cell.", "The remaining notes are on the crystal's structure and ground state.", "The gap in r²SCAN is typically 20 to 30% too narrow, by our tests."], "caution": "The crystal's structure or ground state is in some doubt; see the notes after the results.", "values": {"refractive_index_at_long_wavelengths": 2.28, "electronic_permittivity": 5.21, "refractive_index_at_589_nm": 2.4, "refractive_index_at_589_nm_by_polarisation": {"along a": 2.35, "along b": 2.4, "along c": 2.44}, "birefringence_at_long_wavelengths": 0.049, "birefringence_at_589_nm": 0.083, "abbe_number": null, "onset_of_direct_absorption_at_1_per_μm_eV": 2.58, "onset_above_band_gap_eV": 0.09, "onset_of_direct_absorption_at_10_per_μm_eV": 3.68, "direct_absorption_at_589_nm_per_μm": 0, "efficiency_of_an_ideal_solar_cell_0.5_μm_thick_by_direct_absorption_percent": 10.3}, "structure": {"cell": {"a": 5.513, "b": 11.546, "c": 12.626}, "sites": [["Ba", "8f", 0, 0.0529, 0.1425], ["Ba", "8f", 0, 0.1411, 0.5755], ["P", "8f", 0, 0.2406, 0.3265], ["N", "8e", 0.25, 0.2775, 0.25], ["N", "8f", 0, 0.1016, 0.3509], ["N", "8f", 0, 0.1753, 0.9293]], "relaxed_in": "r²SCAN", "starting_structure": "a calculated one from the Alexandria database"}, "ground_state": {"method": "r²SCAN", "program": "dft", "energy_above_hull_meV_per_atom": 41, "magnetic_order": "none"}, "notes_on_the_results": {"notes": ["Every transition is moved up by 0.70 eV, which makes the least direct gap 2.49 eV, as in HSE06. That is also its band gap.", "The transition across r²SCAN's least direct gap, at a point near k = (0, 0.19, 0), is weak: its Kane energy 2|p|²/m is 0.14 eV, as a mean over polarisations (0.00 along a, 0.43 along b and 0.00 along c). The first transition at that point whose mean Kane energy is 1 eV or more lies 2.55 eV higher.", "Some polarisation reaches 1 per μm at 2.50 eV, and at 3.22 eV all of them do, a spread of 0.72 eV. By axis, it is first reached at 3.22 eV along a, 2.50 eV along b and 2.66 eV along c.", "Up to 9 eV, the mean ε₂, smoothed by 0.1 eV, has a peak of 6.2 at 7.1 eV.", "The mean index rises by 0.1329 from 656 to 486 nm, for an Abbe number of 10.5, which doesn't count, since the crystal absorbs at or near those wavelengths.", "Sunlight (AM1.5G) offers 6.4 mA/cm² above the band gap of 2.49 eV, of which a film 500 nm thick on a mirror, with no reflection at its front, absorbs 5.1. With only the radiative loss of a perfect absorber with that gap, a film's efficiency would be 10.3%.", "The remaining notes are on the crystal's structure and ground state.", "The crystal lies 41 meV per atom above another structure of this formula, one built by analogy with a form of Sr₂CrN₃, in space group P-1."]}, "run_times": {"this_property": ["HSE06 single point with band energies (24 atoms, 24 k-points, bands at 5 k-points): 25 s on 16 vCPUs (AMD EPYC).", "r²SCAN single point with independent-particle optics (24 atoms, 48 k-points, 24-point k-mesh for the optics, 202 bands, k·p interpolation between the k-points): 99 s on 4 vCPUs (AMD EPYC).", "r²SCAN single point with independent-particle optics (24 atoms, 48 k-points, 1 k-point for the optics, 77 empty bands): 38 s on 4 vCPUs (AMD EPYC).", "Together these used 16 vCPU-minutes."]}}